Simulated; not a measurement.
{"formula": "Ta2Ni3S8", "space_group": "Pbam", "property": "core-level binding energy in X-ray photoemission", "of": {"line": "Ta 4f7/2"}, "method": {"name": "HSE06 without the valence electrons' spin–orbit coupling, with a core electron taken out of one atom in a supercell of 78 atoms, and the valence electrons relaxed (ΔSCF)", "program": "dft", "known_error": "In our tests without moments, this calculation in HSE06 put 15 measured lines of elements past Ti too low by 0.4 to 2.8 eV, so only differences between one element's crystals should be set against measurements."}, "notes": ["The hole leaves the supercell charged. The DFT code adds 0.13 eV for its periodic images, with the electrons' permittivity of 11.0 to 15.2 that it gives in r²SCAN.", "Counted from the valence band's top, an energy tells as much of that top as of the atom's charge, and a spectrum that is counted from the Fermi level would lie higher.", "By the DFT code's own estimate, its PAW data for the atom with the hole could move these energies by up to 0.25 eV.", "The energies are the calculation's own, with no measured line to set their scale. In the supercell, the DFT code's search for a lower state of the electrons was off. Satellites, vibrations and surfaces are left out."], "values": {"binding_energy_from_the_valence_band_top_eV": 22.94, "counted_from": "the valence band's top"}, "structure": {"cell": {"a": 10.36, "b": 14.264, "c": 3.327}, "sites": [["Ni", "2a", 0, 0, 0], ["Ni", "4g", 0.1484, 0.2681, 0], ["Ta", "4h", 0.1888, 0.8742, 0.5], ["S", "4g", 0.015, 0.8455, 0], ["S", "4g", 0.2122, -0.0002, 0], ["S", "4h", 0.0788, 0.3604, 0.5], ["S", "4h", 0.2321, 0.7086, 0.5]], "relaxed_in": "r²SCAN", "starting_structure": "a measured one from the Crystallography Open Database"}, "ground_state": {"method": "r²SCAN", "program": "dft", "energy_above_hull_meV_per_atom": 0, "magnetic_order": "none"}, "notes_on_the_results": {"notes": ["The same calculation in plain r²SCAN gives 23.61 eV. Part of that difference is the core's own, and alike in all of the element's crystals.", "The remaining notes are on the crystal's structure and ground state.", "At its size, the gap in r²SCAN is typically 20 to 40% too narrow, by our tests, and can be under half the real one."]}, "run_times": {"this_property": ["HSE06 single point (26 atoms, 24 k-points): 44 s on 16 vCPUs (AMD EPYC).", "r²SCAN DFPT permittivity and Born charges with their ground state (26 atoms, 72 k-points, further k-points of its own for the field's response): 2.1 min on 16 vCPUs (AMD EPYC).", "pydefect, image-charge correction: 2 s on 4 vCPUs (Intel Xeon).", "HSE06 ΔSCF core-level binding energy from a ground state and a spin-polarised core-hole run (78 atoms, 8 k-points): 1.8 h on 32 vCPUs (Intel Xeon).", "r²SCAN single point (26 atoms, 24 k-points): 15 s on 4 vCPUs (AMD EPYC).", "r²SCAN ΔSCF core-level binding energy from a ground state and a spin-polarised core-hole run (78 atoms, 8 k-points): 7.2 min on 16 vCPUs (AMD EPYC).", "Together these used 61 vCPU-hours."]}}